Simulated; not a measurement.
{"series": "exchange with a surface group, as the reaction changes (crystal: GaN; face: (10-10); cover of the other sites: none; other atom's group: H; at a surface Ga atom)", "what_changes": "the reaction", "about": "These values are gathered from the members' own records, and the series may have further members that aren't given here. A pair of members is compared in the methods that have both. The methods disagree on it if two put it in opposite orders, each by more than any stated margin, and it's otherwise too close to tell if one is within that margin. Signs are counted likewise. A percentage is null where the mean size is within the margin. Agreement between methods doesn't show that they're right.", "quantities": [{"quantity": "the barrier from the lowest earlier minimum on the surface to the saddle, in eV", "methods_and_checks": ["Plane-wave PAW DFT on slabs in the DFT code, with no zero-point terms. A learned potential proposed the structures, r²SCAN+rVV10 converged them, and any other method is a single point on those. This sort of step hasn't been checked against measurements. Where 17 of our saddles' energies from the gas were set against experiments, mostly for small molecules on silicon and metals, r²SCAN+rVV10 was off by 0.38 eV on average (70% of their mean size), and too low in 16. On the same structures the error was 0.30 eV (55%) in rev-vdW-DF2, 0.28 eV (51%) in RPBE. RPBE has no dispersion term, so can put a state that dispersion binds, as it does a large adsorbed molecule, far too high. The methods' agreement is therefore also counted without it."], "members": [{"member": "Al(CH₃)₃(g) + NH₂* → NH(Al(CH₃)₂)* + CH₄(g)", "note": "Its own record lists a doubt. In its lowest product a fragment is also bonded to a further atom of the surface, and other members may have missed such a form.", "r²SCAN+rVV10": 1.75, "HSE06-D3(BJ)": 1.8, "rev-vdW-DF2": 1.71, "RPBE": 1.7, "ωB97M-V": 1.94}, {"member": "AlCl₃(g) + NH₂* → NH(AlCl₂)* + HCl(g)", "note": "No saddle was found, and the barrier is unknown."}, {"member": "B(C₂H₅)₃(g) + NH₂* → NH(B(C₂H₅)₂)* + C₂H₆(g)", "note": "Its own record lists a doubt. Its barrier is out of a deeper well, in which a ligand has passed to the surface.", "r²SCAN+rVV10": 1.18, "HSE06-D3(BJ)": 1.25, "rev-vdW-DF2": 1.14, "RPBE": 1.17, "ωB97M-V": 1.35}, {"member": "Ga(CH₃)₃(g) + NH₂* → NH(Ga(CH₃)₂)* + CH₄(g)", "note": "Only a later part of the step has a saddle."}, {"member": "GaCl₃(g) + NH₂* → NH(GaCl₂)* + HCl(g)", "note": "Its own record lists a doubt. Its barrier is out of a deeper well, in which a ligand has passed to the surface.", "r²SCAN+rVV10": 2.69, "HSE06-D3(BJ)": 2.78, "rev-vdW-DF2": 2.47, "RPBE": 2.34, "ωB97M-V": 2.83}, {"member": "GeH₄(g) + NH₂* → NH(GeH₃)* + H₂(g)", "note": "Its own record lists a doubt. Its barrier is out of a deeper well, in which a ligand has passed to the surface.", "r²SCAN+rVV10": 0.97, "HSE06-D3(BJ)": 1.02, "rev-vdW-DF2": 0.94, "RPBE": 0.95, "ωB97M-V": 1.17}, {"member": "H₂(g) + CH₃* → H* + CH₄(g)", "r²SCAN+rVV10": 1.09, "HSE06-D3(BJ)": 1.16, "rev-vdW-DF2": 1.13, "RPBE": 1.21, "ωB97M-V": 1.38}, {"member": "H₂(g) + Cl* → H* + HCl(g)", "note": "Only a part of the step has a saddle."}, {"member": "H₂(g) + C₂H₅* → H* + C₂H₆(g)", "r²SCAN+rVV10": 1.15, "HSE06-D3(BJ)": 1.2, "rev-vdW-DF2": 1.16, "RPBE": 1.17, "ωB97M-V": 1.44}, {"member": "H₂O(g) + CH₃* → OH* + CH₄(g)", "note": "No path was found."}, {"member": "H₂O(g) + Cl* → OH* + HCl(g)", "note": "The path rises with no saddle."}, {"member": "H₂O(g) + C₂H₅* → OH* + C₂H₆(g)", "note": "No path was found."}, {"member": "H₂O(g) + H* → OH* + H₂(g)", "note": "No path was found."}, {"member": "In(CH₃)₃(g) + NH₂* → NH(In(CH₃)₂)* + CH₄(g)", "note": "Other bonds changed too, so its value isn't this step's."}, {"member": "Mg(C₅H₅)₂(g) + NH₂* → NH(MgC₅H₅)* + C₅H₆(g)", "note": "Its own record lists a doubt. Its path starts with one bond already parted, for which no saddle was located. Its path starts with a bond already parted, so its barrier may be only a later part's.", "r²SCAN+rVV10": 1.74, "HSE06-D3(BJ)": 1.77, "rev-vdW-DF2": 1.59, "RPBE": 1.61, "ωB97M-V": 1.86}, {"member": "NH₃(g) + CH₃* → NH₂* + CH₄(g)", "note": "Only a later part of the step has a saddle."}, {"member": "NH₃(g) + Cl* → NH₂* + HCl(g)", "note": "Its own record lists a doubt. It counts from the gas bound at another site. Its largest rise ends at a product far above its lowest.", "r²SCAN+rVV10": 2.93, "HSE06-D3(BJ)": 2.98, "rev-vdW-DF2": 2.71, "RPBE": 2.57, "ωB97M-V": 2.98}, {"member": "NH₃(g) + C₂H₅* → NH₂* + C₂H₆(g)", "note": "Its own record lists a doubt.", "r²SCAN+rVV10": 1.63, "HSE06-D3(BJ)": 1.7, "rev-vdW-DF2": 1.57, "RPBE": 1.5, "ωB97M-V": 1.81}, {"member": "NH₃(g) + H* → NH₂* + H₂(g)", "r²SCAN+rVV10": 1.87, "HSE06-D3(BJ)": 1.94, "rev-vdW-DF2": 1.75, "RPBE": 1.67, "ωB97M-V": 1.9}, {"member": "N₂H₄(g) + CH₃* → N₂H₃* + CH₄(g)", "r²SCAN+rVV10": 2.01, "HSE06-D3(BJ)": 2.05, "rev-vdW-DF2": 1.97, "RPBE": 1.83, "ωB97M-V": 2.16}, {"member": "N₂H₄(g) + Cl* → N₂H₃* + HCl(g)", "note": "Only a part of the step has a saddle."}, {"member": "N₂H₄(g) + C₂H₅* → N₂H₃* + C₂H₆(g)", "r²SCAN+rVV10": 2.04, "HSE06-D3(BJ)": 2.06, "rev-vdW-DF2": 1.97, "RPBE": 1.82, "ωB97M-V": 2.21}, {"member": "N₂H₄(g) + H* → N₂H₃* + H₂(g)", "r²SCAN+rVV10": 1.99, "HSE06-D3(BJ)": 2.1, "rev-vdW-DF2": 1.86, "RPBE": 1.81, "ωB97M-V": 2.27}, {"member": "SiH₂Cl₂(g) + NH₂* → NH(SiH₂Cl)* + HCl(g)", "note": "Its own record lists a doubt. Its barrier is out of a deeper well, in which a ligand has passed to the surface.", "r²SCAN+rVV10": 1.57, "HSE06-D3(BJ)": 1.62, "rev-vdW-DF2": 1.49, "RPBE": 1.32, "ωB97M-V": 1.53}, {"member": "SiH₄(g) + NH₂* → NH(SiH₃)* + H₂(g)", "note": "Only a later part of the step has a saddle."}, {"member": "Zn(C₂H₅)₂(g) + NH₂* → NH(ZnC₂H₅)* + C₂H₆(g)", "note": "Only a later part of the step has a saddle."}], "agreement": {"margin": 0.03, "all methods but RPBE": {"on_each_member's_sign": {"agree": 14, "disagree": 0}, "on_each_pair's_order": {"agree": 82, "disagree": 4, "too_close_to_tell": 5}}, "all methods": {"on_each_member's_sign": {"agree": 14, "disagree": 0}, "on_each_pair's_order": {"agree": 82, "disagree": 6, "too_close_to_tell": 3}}, "HSE06-D3(BJ) against r²SCAN+rVV10": {"on_each_member's_sign": {"agree": 14, "disagree": 0}, "on_each_pair's_order": {"agree": 86, "disagree": 1, "too_close_to_tell": 4}, "mean_difference": 0.0586, "mean_absolute_difference_as_percent_of_the_mean_size": 3.3, "mean_absolute_difference_in_changes_between_members_as_percent_of_their_mean_size": 4.0}, "rev-vdW-DF2 against r²SCAN+rVV10": {"on_each_member's_sign": {"agree": 14, "disagree": 0}, "on_each_pair's_order": {"agree": 84, "disagree": 0, "too_close_to_tell": 7}, "mean_difference": -0.0821, "mean_absolute_difference_as_percent_of_the_mean_size": 5.1, "mean_absolute_difference_in_changes_between_members_as_percent_of_their_mean_size": 13.6}, "ωB97M-V against r²SCAN+rVV10": {"on_each_member's_sign": {"agree": 14, "disagree": 0}, "on_each_pair's_order": {"agree": 84, "disagree": 2, "too_close_to_tell": 5}, "mean_difference": 0.159, "mean_absolute_difference_as_percent_of_the_mean_size": 9.3, "mean_absolute_difference_in_changes_between_members_as_percent_of_their_mean_size": 16.9}, "RPBE against r²SCAN+rVV10": {"on_each_member's_sign": {"agree": 14, "disagree": 0}, "on_each_pair's_order": {"agree": 83, "disagree": 2, "too_close_to_tell": 6}, "mean_difference": -0.139, "mean_absolute_difference_as_percent_of_the_mean_size": 9.0, "mean_absolute_difference_in_changes_between_members_as_percent_of_their_mean_size": 24.8}}}, {"quantity": "the largest rise on the whole way from the reactants to the products, any desorption included, in eV", "methods_and_checks": ["Plane-wave PAW DFT on slabs in the DFT code, with no zero-point terms. A learned potential proposed the structures, r²SCAN+rVV10 converged them, and any other method is a single point on those. This sort of step hasn't been checked against measurements. Where 17 of our saddles' energies from the gas were set against experiments, mostly for small molecules on silicon and metals, r²SCAN+rVV10 was off by 0.38 eV on average (70% of their mean size), and too low in 16. On the same structures the error was 0.30 eV (55%) in rev-vdW-DF2, 0.28 eV (51%) in RPBE. RPBE has no dispersion term, so can put a state that dispersion binds, as it does a large adsorbed molecule, far too high. The methods' agreement is therefore also counted without it."], "members": [{"member": "Al(CH₃)₃(g) + NH₂* → NH(Al(CH₃)₂)* + CH₄(g)", "note": "Its own record lists a doubt. In its lowest product a fragment is also bonded to a further atom of the surface, and other members may have missed such a form.", "r²SCAN+rVV10": 1.75, "HSE06-D3(BJ)": 1.8, "rev-vdW-DF2": 1.71, "RPBE": 1.7, "ωB97M-V": 1.94}, {"member": "AlCl₃(g) + NH₂* → NH(AlCl₂)* + HCl(g)", "note": "No saddle was found, and the barrier is unknown."}, {"member": "B(C₂H₅)₃(g) + NH₂* → NH(B(C₂H₅)₂)* + C₂H₆(g)", "note": "Its own record lists a doubt. Its barrier is out of a deeper well, in which a ligand has passed to the surface.", "r²SCAN+rVV10": 1.18, "HSE06-D3(BJ)": 1.25, "rev-vdW-DF2": 1.14, "RPBE": 1.17, "ωB97M-V": 1.35}, {"member": "Ga(CH₃)₃(g) + NH₂* → NH(Ga(CH₃)₂)* + CH₄(g)", "note": "Only a later part of the step has a saddle."}, {"member": "GaCl₃(g) + NH₂* → NH(GaCl₂)* + HCl(g)", "note": "Its own record lists a doubt. Its barrier is out of a deeper well, in which a ligand has passed to the surface.", "r²SCAN+rVV10": 2.95, "HSE06-D3(BJ)": 3.04, "rev-vdW-DF2": 2.65, "RPBE": 2.34, "ωB97M-V": 3.0}, {"member": "GeH₄(g) + NH₂* → NH(GeH₃)* + H₂(g)", "note": "Its own record lists a doubt. Its barrier is out of a deeper well, in which a ligand has passed to the surface.", "r²SCAN+rVV10": 0.97, "HSE06-D3(BJ)": 1.02, "rev-vdW-DF2": 0.94, "RPBE": 0.95, "ωB97M-V": 1.17}, {"member": "H₂(g) + CH₃* → H* + CH₄(g)", "r²SCAN+rVV10": 1.09, "HSE06-D3(BJ)": 1.16, "rev-vdW-DF2": 1.13, "RPBE": 1.27, "ωB97M-V": 1.38}, {"member": "H₂(g) + Cl* → H* + HCl(g)", "r²SCAN+rVV10": 1.43, "HSE06-D3(BJ)": 1.44, "rev-vdW-DF2": 1.27, "RPBE": 0.94, "ωB97M-V": 1.4}, {"member": "H₂(g) + C₂H₅* → H* + C₂H₆(g)", "r²SCAN+rVV10": 1.15, "HSE06-D3(BJ)": 1.2, "rev-vdW-DF2": 1.16, "RPBE": 1.22, "ωB97M-V": 1.44}, {"member": "H₂O(g) + CH₃* → OH* + CH₄(g)", "note": "No path was found."}, {"member": "H₂O(g) + Cl* → OH* + HCl(g)", "note": "No saddle was found.", "r²SCAN+rVV10": 2.76, "HSE06-D3(BJ)": 2.87, "rev-vdW-DF2": 2.51, "RPBE": 2.05, "ωB97M-V": 2.73}, {"member": "H₂O(g) + C₂H₅* → OH* + C₂H₆(g)", "note": "No path was found."}, {"member": "H₂O(g) + H* → OH* + H₂(g)", "note": "No path was found."}, {"member": "In(CH₃)₃(g) + NH₂* → NH(In(CH₃)₂)* + CH₄(g)", "note": "Other bonds changed too, so its value isn't this step's."}, {"member": "Mg(C₅H₅)₂(g) + NH₂* → NH(MgC₅H₅)* + C₅H₆(g)", "note": "Its own record lists a doubt. Its path starts with one bond already parted, for which no saddle was located. Its path starts with a bond already parted, so its barrier may be only a later part's.", "r²SCAN+rVV10": 1.9, "HSE06-D3(BJ)": 1.98, "rev-vdW-DF2": 1.59, "RPBE": 1.61, "ωB97M-V": 1.94}, {"member": "NH₃(g) + CH₃* → NH₂* + CH₄(g)", "note": "Only a later part of the step has a saddle."}, {"member": "NH₃(g) + Cl* → NH₂* + HCl(g)", "note": "Its own record lists a doubt. It counts from the gas bound at another site. Its largest rise ends at a product far above its lowest.", "r²SCAN+rVV10": 3.39, "HSE06-D3(BJ)": 3.44, "rev-vdW-DF2": 3.11, "RPBE": 2.65, "ωB97M-V": 3.38}, {"member": "NH₃(g) + C₂H₅* → NH₂* + C₂H₆(g)", "note": "Its own record lists a doubt.", "r²SCAN+rVV10": 1.63, "HSE06-D3(BJ)": 1.7, "rev-vdW-DF2": 1.57, "RPBE": 1.5, "ωB97M-V": 1.81}, {"member": "NH₃(g) + H* → NH₂* + H₂(g)", "r²SCAN+rVV10": 1.87, "HSE06-D3(BJ)": 1.94, "rev-vdW-DF2": 1.75, "RPBE": 1.67, "ωB97M-V": 1.9}, {"member": "N₂H₄(g) + CH₃* → N₂H₃* + CH₄(g)", "r²SCAN+rVV10": 2.01, "HSE06-D3(BJ)": 2.05, "rev-vdW-DF2": 1.97, "RPBE": 1.83, "ωB97M-V": 2.16}, {"member": "N₂H₄(g) + Cl* → N₂H₃* + HCl(g)", "note": "Its own record lists a doubt.", "r²SCAN+rVV10": 2.77, "HSE06-D3(BJ)": 2.83, "rev-vdW-DF2": 2.56, "RPBE": 2.09, "ωB97M-V": 2.77}, {"member": "N₂H₄(g) + C₂H₅* → N₂H₃* + C₂H₆(g)", "r²SCAN+rVV10": 2.04, "HSE06-D3(BJ)": 2.06, "rev-vdW-DF2": 1.97, "RPBE": 1.82, "ωB97M-V": 2.21}, {"member": "N₂H₄(g) + H* → N₂H₃* + H₂(g)", "r²SCAN+rVV10": 1.99, "HSE06-D3(BJ)": 2.1, "rev-vdW-DF2": 1.86, "RPBE": 1.81, "ωB97M-V": 2.27}, {"member": "SiH₂Cl₂(g) + NH₂* → NH(SiH₂Cl)* + HCl(g)", "note": "Its own record lists a doubt. Its barrier is out of a deeper well, in which a ligand has passed to the surface.", "r²SCAN+rVV10": 1.79, "HSE06-D3(BJ)": 1.85, "rev-vdW-DF2": 1.66, "RPBE": 1.32, "ωB97M-V": 1.72}, {"member": "SiH₄(g) + NH₂* → NH(SiH₃)* + H₂(g)", "note": "Only a later part of the step has a saddle."}, {"member": "Zn(C₂H₅)₂(g) + NH₂* → NH(ZnC₂H₅)* + C₂H₆(g)", "note": "Only a later part of the step has a saddle."}], "agreement": {"margin": 0.03, "all methods but RPBE": {"on_each_member's_sign": {"agree": 17, "disagree": 0}, "on_each_pair's_order": {"agree": 120, "disagree": 11, "too_close_to_tell": 5}}, "all methods": {"on_each_member's_sign": {"agree": 17, "disagree": 0}, "on_each_pair's_order": {"agree": 118, "disagree": 15, "too_close_to_tell": 3}}, "HSE06-D3(BJ) against r²SCAN+rVV10": {"on_each_member's_sign": {"agree": 17, "disagree": 0}, "on_each_pair's_order": {"agree": 130, "disagree": 1, "too_close_to_tell": 5}, "mean_difference": 0.0624, "mean_absolute_difference_as_percent_of_the_mean_size": 3.2, "mean_absolute_difference_in_changes_between_members_as_percent_of_their_mean_size": 3.8}, "rev-vdW-DF2 against r²SCAN+rVV10": {"on_each_member's_sign": {"agree": 17, "disagree": 0}, "on_each_pair's_order": {"agree": 125, "disagree": 3, "too_close_to_tell": 8}, "mean_difference": -0.125, "mean_absolute_difference_as_percent_of_the_mean_size": 6.8, "mean_absolute_difference_in_changes_between_members_as_percent_of_their_mean_size": 16.2}, "ωB97M-V against r²SCAN+rVV10": {"on_each_member's_sign": {"agree": 17, "disagree": 0}, "on_each_pair's_order": {"agree": 123, "disagree": 5, "too_close_to_tell": 8}, "mean_difference": 0.112, "mean_absolute_difference_as_percent_of_the_mean_size": 6.7, "mean_absolute_difference_in_changes_between_members_as_percent_of_their_mean_size": 17.8}, "RPBE against r²SCAN+rVV10": {"on_each_member's_sign": {"agree": 17, "disagree": 0}, "on_each_pair's_order": {"agree": 120, "disagree": 8, "too_close_to_tell": 8}, "mean_difference": -0.278, "mean_absolute_difference_as_percent_of_the_mean_size": 16.0, "mean_absolute_difference_in_changes_between_members_as_percent_of_their_mean_size": 42.1}}}, {"quantity": "the saddle's energy from the gas, in eV", "methods_and_checks": ["Plane-wave PAW DFT on slabs in the DFT code, with no zero-point terms. A learned potential proposed the structures, r²SCAN+rVV10 converged them, and any other method is a single point on those. This sort of step hasn't been checked against measurements. Where 17 of our saddles' energies from the gas were set against experiments, mostly for small molecules on silicon and metals, r²SCAN+rVV10 was off by 0.38 eV on average (70% of their mean size), and too low in 16. On the same structures the error was 0.30 eV (55%) in rev-vdW-DF2, 0.28 eV (51%) in RPBE. RPBE has no dispersion term, so can put a state that dispersion binds, as it does a large adsorbed molecule, far too high. The methods' agreement is therefore also counted without it."], "members": [{"member": "Al(CH₃)₃(g) + NH₂* → NH(Al(CH₃)₂)* + CH₄(g)", "note": "Its own record lists a doubt. In its lowest product a fragment is also bonded to a further atom of the surface, and other members may have missed such a form.", "r²SCAN+rVV10": -0.51, "HSE06-D3(BJ)": -0.59, "rev-vdW-DF2": -0.23, "RPBE": 0.59, "ωB97M-V": -0.32}, {"member": "AlCl₃(g) + NH₂* → NH(AlCl₂)* + HCl(g)", "note": "No saddle was found, and the barrier is unknown."}, {"member": "B(C₂H₅)₃(g) + NH₂* → NH(B(C₂H₅)₂)* + C₂H₆(g)", "note": "Its own record lists a doubt. Its barrier is out of a deeper well, in which a ligand has passed to the surface.", "r²SCAN+rVV10": -0.8, "HSE06-D3(BJ)": -0.92, "rev-vdW-DF2": -0.59, "RPBE": 0.68, "ωB97M-V": -0.75}, {"member": "Ga(CH₃)₃(g) + NH₂* → NH(Ga(CH₃)₂)* + CH₄(g)", "note": "Only a later part of the step has a saddle."}, {"member": "GaCl₃(g) + NH₂* → NH(GaCl₂)* + HCl(g)", "note": "Its own record lists a doubt. Its barrier is out of a deeper well, in which a ligand has passed to the surface.", "r²SCAN+rVV10": -1.2, "HSE06-D3(BJ)": -1.4, "rev-vdW-DF2": -0.94, "RPBE": 0.14, "ωB97M-V": -1.2}, {"member": "GeH₄(g) + NH₂* → NH(GeH₃)* + H₂(g)", "note": "Its own record lists a doubt. Its barrier is out of a deeper well, in which a ligand has passed to the surface.", "r²SCAN+rVV10": -0.04, "HSE06-D3(BJ)": -0.11, "rev-vdW-DF2": 0.09, "RPBE": 0.67, "ωB97M-V": 0.13}, {"member": "H₂(g) + CH₃* → H* + CH₄(g)", "r²SCAN+rVV10": 0.93, "HSE06-D3(BJ)": 0.98, "rev-vdW-DF2": 1.02, "RPBE": 1.27, "ωB97M-V": 1.19}, {"member": "H₂(g) + Cl* → H* + HCl(g)", "note": "Only a part of the step has a saddle."}, {"member": "H₂(g) + C₂H₅* → H* + C₂H₆(g)", "r²SCAN+rVV10": 0.99, "HSE06-D3(BJ)": 1.01, "rev-vdW-DF2": 1.05, "RPBE": 1.22, "ωB97M-V": 1.26}, {"member": "H₂O(g) + CH₃* → OH* + CH₄(g)", "note": "No path was found."}, {"member": "H₂O(g) + Cl* → OH* + HCl(g)", "note": "The path rises with no saddle."}, {"member": "H₂O(g) + C₂H₅* → OH* + C₂H₆(g)", "note": "No path was found."}, {"member": "H₂O(g) + H* → OH* + H₂(g)", "note": "No path was found."}, {"member": "In(CH₃)₃(g) + NH₂* → NH(In(CH₃)₂)* + CH₄(g)", "note": "Its own record lists a doubt. In its lowest product a fragment is also bonded to a further atom of the surface, and other members may have missed such a form.", "r²SCAN+rVV10": 0.05, "HSE06-D3(BJ)": 0.01, "rev-vdW-DF2": 0.37, "RPBE": 1.42, "ωB97M-V": 0.27}, {"member": "Mg(C₅H₅)₂(g) + NH₂* → NH(MgC₅H₅)* + C₅H₆(g)", "note": "Its own record lists a doubt. Its path starts with one bond already parted, for which no saddle was located. Its path starts with a bond already parted, so its barrier may be only a later part's.", "r²SCAN+rVV10": -1.69, "HSE06-D3(BJ)": -2.02, "rev-vdW-DF2": -1.54, "RPBE": 0.25, "ωB97M-V": -1.76}, {"member": "NH₃(g) + CH₃* → NH₂* + CH₄(g)", "note": "Only a later part of the step has a saddle."}, {"member": "NH₃(g) + Cl* → NH₂* + HCl(g)", "note": "Its own record lists a doubt. Its largest rise ends at a product far above its lowest.", "r²SCAN+rVV10": 1.03, "HSE06-D3(BJ)": 1.09, "rev-vdW-DF2": 0.97, "RPBE": 1.35, "ωB97M-V": 1.11}, {"member": "NH₃(g) + C₂H₅* → NH₂* + C₂H₆(g)", "note": "Its own record lists a doubt.", "r²SCAN+rVV10": -0.06, "HSE06-D3(BJ)": 0.03, "rev-vdW-DF2": 0.04, "RPBE": 0.51, "ωB97M-V": 0.15}, {"member": "NH₃(g) + H* → NH₂* + H₂(g)", "r²SCAN+rVV10": 0.14, "HSE06-D3(BJ)": 0.22, "rev-vdW-DF2": 0.18, "RPBE": 0.59, "ωB97M-V": 0.2}, {"member": "N₂H₄(g) + CH₃* → N₂H₃* + CH₄(g)", "r²SCAN+rVV10": -0.17, "HSE06-D3(BJ)": -0.06, "rev-vdW-DF2": -0.04, "RPBE": 0.63, "ωB97M-V": 0.04}, {"member": "N₂H₄(g) + Cl* → N₂H₃* + HCl(g)", "note": "Only a part of the step has a saddle."}, {"member": "N₂H₄(g) + C₂H₅* → N₂H₃* + C₂H₆(g)", "r²SCAN+rVV10": -0.13, "HSE06-D3(BJ)": -0.05, "rev-vdW-DF2": -0.03, "RPBE": 0.61, "ωB97M-V": 0.09}, {"member": "N₂H₄(g) + H* → N₂H₃* + H₂(g)", "r²SCAN+rVV10": -0.21, "HSE06-D3(BJ)": -0.02, "rev-vdW-DF2": -0.16, "RPBE": 0.58, "ωB97M-V": 0.13}, {"member": "SiH₂Cl₂(g) + NH₂* → NH(SiH₂Cl)* + HCl(g)", "note": "Its own record lists a doubt. Its barrier is out of a deeper well, in which a ligand has passed to the surface.", "r²SCAN+rVV10": -0.57, "HSE06-D3(BJ)": -0.75, "rev-vdW-DF2": -0.4, "RPBE": 0.3, "ωB97M-V": -0.64}, {"member": "SiH₄(g) + NH₂* → NH(SiH₃)* + H₂(g)", "note": "Only a later part of the step has a saddle."}, {"member": "Zn(C₂H₅)₂(g) + NH₂* → NH(ZnC₂H₅)* + C₂H₆(g)", "note": "Only a later part of the step has a saddle."}], "agreement": {"margin": 0.03, "all methods but RPBE": {"on_each_member's_sign": {"agree": 9, "disagree": 5, "too_close_to_tell": 1}, "on_each_pair's_order": {"agree": 91, "disagree": 9, "too_close_to_tell": 5}}, "all methods": {"on_each_member's_sign": {"agree": 4, "disagree": 10, "too_close_to_tell": 1}, "on_each_pair's_order": {"agree": 69, "disagree": 27, "too_close_to_tell": 9}}, "HSE06-D3(BJ) against r²SCAN+rVV10": {"on_each_member's_sign": {"agree": 12, "disagree": 0, "too_close_to_tell": 3}, "on_each_pair's_order": {"agree": 95, "disagree": 4, "too_close_to_tell": 6}, "mean_difference": -0.0227, "mean_absolute_difference_as_percent_of_the_mean_size": 20.0, "mean_absolute_difference_in_changes_between_members_as_percent_of_their_mean_size": 18.5}, "rev-vdW-DF2 against r²SCAN+rVV10": {"on_each_member's_sign": {"agree": 12, "disagree": 2, "too_close_to_tell": 1}, "on_each_pair's_order": {"agree": 99, "disagree": 3, "too_close_to_tell": 3}, "mean_difference": 0.135, "mean_absolute_difference_as_percent_of_the_mean_size": 25.2, "mean_absolute_difference_in_changes_between_members_as_percent_of_their_mean_size": 13.4}, "ωB97M-V against r²SCAN+rVV10": {"on_each_member's_sign": {"agree": 10, "disagree": 5}, "on_each_pair's_order": {"agree": 97, "disagree": 5, "too_close_to_tell": 3}, "mean_difference": 0.143, "mean_absolute_difference_as_percent_of_the_mean_size": 28.4, "mean_absolute_difference_in_changes_between_members_as_percent_of_their_mean_size": 16.7}, "RPBE against r²SCAN+rVV10": {"on_each_member's_sign": {"agree": 5, "disagree": 10}, "on_each_pair's_order": {"agree": 77, "disagree": 19, "too_close_to_tell": 9}, "mean_difference": 0.87, "mean_absolute_difference_as_percent_of_the_mean_size": 153.2, "mean_absolute_difference_in_changes_between_members_as_percent_of_their_mean_size": 64.7}}}, {"quantity": "the adsorption energy, in eV", "methods_and_checks": ["Plane-wave PAW DFT on slabs in the DFT code, with no zero-point terms. A learned potential proposed the structures, r²SCAN+rVV10 converged them, and any other method is a single point on those. This sort of step hasn't been checked against measurements. Where 17 of our saddles' energies from the gas were set against experiments, mostly for small molecules on silicon and metals, r²SCAN+rVV10 was off by 0.38 eV on average (70% of their mean size), and too low in 16. On the same structures the error was 0.30 eV (55%) in rev-vdW-DF2, 0.28 eV (51%) in RPBE. RPBE has no dispersion term, so can put a state that dispersion binds, as it does a large adsorbed molecule, far too high. The methods' agreement is therefore also counted without it."], "members": [{"member": "Al(CH₃)₃(g) + NH₂* → NH(Al(CH₃)₂)* + CH₄(g)", "note": "Its own record lists a doubt. In its adsorbed state a bond of the surface's own has already changed. In its lowest product a fragment is also bonded to a further atom of the surface, and other members may have missed such a form.", "r²SCAN+rVV10": -2.26, "HSE06-D3(BJ)": -2.39, "rev-vdW-DF2": -1.94, "RPBE": -1.11, "ωB97M-V": -2.26}, {"member": "AlCl₃(g) + NH₂* → NH(AlCl₂)* + HCl(g)", "note": "Its own record lists a doubt. In its adsorbed state a bond of the surface's own has already changed.", "r²SCAN+rVV10": -3.05, "HSE06-D3(BJ)": -3.29, "rev-vdW-DF2": -2.7, "RPBE": -1.87, "ωB97M-V": -3.1}, {"member": "B(C₂H₅)₃(g) + NH₂* → NH(B(C₂H₅)₂)* + C₂H₆(g)", "note": "Its own record lists a doubt. In its adsorbed state a bond of the surface's own has already changed. Its barrier is out of a deeper well, in which a ligand has passed to the surface.", "r²SCAN+rVV10": -1.62, "HSE06-D3(BJ)": -1.85, "rev-vdW-DF2": -1.42, "RPBE": -0.21, "ωB97M-V": -1.69}, {"member": "Ga(CH₃)₃(g) + NH₂* → NH(Ga(CH₃)₂)* + CH₄(g)", "note": "Its own record lists a doubt. Its path starts with one bond already parted, for which no saddle was located. Its barrier is out of a deeper well, in which a ligand has passed to the surface. In its lowest product a fragment is also bonded to a further atom of the surface, and other members may have missed such a form.", "r²SCAN+rVV10": -1.79, "HSE06-D3(BJ)": -1.92, "rev-vdW-DF2": -1.47, "RPBE": -0.23, "ωB97M-V": -1.88}, {"member": "GaCl₃(g) + NH₂* → NH(GaCl₂)* + HCl(g)", "note": "Its own record lists a doubt. Its barrier is out of a deeper well, in which a ligand has passed to the surface.", "r²SCAN+rVV10": -3.48, "HSE06-D3(BJ)": -3.71, "rev-vdW-DF2": -3.08, "RPBE": -1.92, "ωB97M-V": -3.58}, {"member": "GeH₄(g) + NH₂* → NH(GeH₃)* + H₂(g)", "note": "Its own record lists a doubt. In its adsorbed state a bond of the surface's own has already changed. Its barrier is out of a deeper well, in which a ligand has passed to the surface.", "r²SCAN+rVV10": -0.45, "HSE06-D3(BJ)": -0.58, "rev-vdW-DF2": -0.31, "RPBE": 0.09, "ωB97M-V": -0.47}, {"member": "H₂(g) + CH₃* → H* + CH₄(g)", "r²SCAN+rVV10": -0.16, "HSE06-D3(BJ)": -0.18, "rev-vdW-DF2": -0.11, "RPBE": 0.06, "ωB97M-V": -0.18}, {"member": "H₂(g) + Cl* → H* + HCl(g)", "r²SCAN+rVV10": -0.19, "HSE06-D3(BJ)": -0.21, "rev-vdW-DF2": -0.13, "RPBE": 0.06, "ωB97M-V": -0.21}, {"member": "H₂(g) + C₂H₅* → H* + C₂H₆(g)", "r²SCAN+rVV10": -0.16, "HSE06-D3(BJ)": -0.19, "rev-vdW-DF2": -0.11, "RPBE": 0.05, "ωB97M-V": -0.18}, {"member": "H₂O(g) + Cl* → OH* + HCl(g)", "r²SCAN+rVV10": -1.74, "HSE06-D3(BJ)": -1.66, "rev-vdW-DF2": -1.56, "RPBE": -1.07, "ωB97M-V": -1.65}, {"member": "NH₃(g) + CH₃* → NH₂* + CH₄(g)", "note": "Its own record lists a doubt. Its path starts with one bond already parted, for which no saddle was located.", "r²SCAN+rVV10": -1.69, "HSE06-D3(BJ)": -1.67, "rev-vdW-DF2": -1.52, "RPBE": -0.99, "ωB97M-V": -1.66}, {"member": "NH₃(g) + Cl* → NH₂* + HCl(g)", "note": "Its own record lists a doubt. Its largest rise ends at a product far above its lowest.", "r²SCAN+rVV10": -1.9, "HSE06-D3(BJ)": -1.89, "rev-vdW-DF2": -1.74, "RPBE": -1.22, "ωB97M-V": -1.87}, {"member": "NH₃(g) + C₂H₅* → NH₂* + C₂H₆(g)", "note": "Its own record lists a doubt.", "r²SCAN+rVV10": -1.69, "HSE06-D3(BJ)": -1.67, "rev-vdW-DF2": -1.52, "RPBE": -1.0, "ωB97M-V": -1.66}, {"member": "NH₃(g) + H* → NH₂* + H₂(g)", "r²SCAN+rVV10": -1.73, "HSE06-D3(BJ)": -1.72, "rev-vdW-DF2": -1.57, "RPBE": -1.08, "ωB97M-V": -1.7}, {"member": "N₂H₄(g) + CH₃* → N₂H₃* + CH₄(g)", "r²SCAN+rVV10": -2.18, "HSE06-D3(BJ)": -2.11, "rev-vdW-DF2": -2.0, "RPBE": -1.21, "ωB97M-V": -2.13}, {"member": "N₂H₄(g) + Cl* → N₂H₃* + HCl(g)", "note": "Its own record lists a doubt.", "r²SCAN+rVV10": -2.37, "HSE06-D3(BJ)": -2.29, "rev-vdW-DF2": -2.18, "RPBE": -1.39, "ωB97M-V": -2.31}, {"member": "N₂H₄(g) + C₂H₅* → N₂H₃* + C₂H₆(g)", "r²SCAN+rVV10": -2.17, "HSE06-D3(BJ)": -2.11, "rev-vdW-DF2": -1.99, "RPBE": -1.21, "ωB97M-V": -2.11}, {"member": "N₂H₄(g) + H* → N₂H₃* + H₂(g)", "r²SCAN+rVV10": -2.2, "HSE06-D3(BJ)": -2.13, "rev-vdW-DF2": -2.02, "RPBE": -1.24, "ωB97M-V": -2.13}, {"member": "SiH₂Cl₂(g) + NH₂* → NH(SiH₂Cl)* + HCl(g)", "note": "Its own record lists a doubt. In its adsorbed state a bond of the surface's own has already changed. Its barrier is out of a deeper well, in which a ligand has passed to the surface.", "r²SCAN+rVV10": -1.05, "HSE06-D3(BJ)": -1.26, "rev-vdW-DF2": -0.84, "RPBE": -0.11, "ωB97M-V": -1.1}, {"member": "SiH₄(g) + NH₂* → NH(SiH₃)* + H₂(g)", "note": "Its own record lists a doubt. In its adsorbed state a bond of the surface's own has already changed. Its path starts with one bond already parted, for which no saddle was located. Its barrier is out of a deeper well, in which a ligand has passed to the surface.", "r²SCAN+rVV10": -0.56, "HSE06-D3(BJ)": -0.69, "rev-vdW-DF2": -0.38, "RPBE": 0.1, "ωB97M-V": -0.5}, {"member": "Zn(C₂H₅)₂(g) + NH₂* → NH(ZnC₂H₅)* + C₂H₆(g)", "note": "Its own record lists a doubt. In its adsorbed state a bond of the surface's own has already changed. Its path starts with one bond already parted, for which no saddle was located. Its barrier is out of a deeper well, in which a ligand has passed to the surface.", "r²SCAN+rVV10": -1.32, "HSE06-D3(BJ)": -1.44, "rev-vdW-DF2": -0.83, "RPBE": 0.51, "ωB97M-V": -1.31}], "agreement": {"margin": 0.03, "all methods but RPBE": {"on_each_member's_sign": {"agree": 21, "disagree": 0}, "on_each_pair's_order": {"agree": 185, "disagree": 12, "too_close_to_tell": 13}}, "all methods": {"on_each_member's_sign": {"agree": 15, "disagree": 6}, "on_each_pair's_order": {"agree": 168, "disagree": 23, "too_close_to_tell": 19}}, "HSE06-D3(BJ) against r²SCAN+rVV10": {"on_each_member's_sign": {"agree": 21, "disagree": 0}, "on_each_pair's_order": {"agree": 194, "disagree": 5, "too_close_to_tell": 11}, "mean_difference": -0.0571, "mean_absolute_difference_as_percent_of_the_mean_size": 6.0, "mean_absolute_difference_in_changes_between_members_as_percent_of_their_mean_size": 12.4}, "rev-vdW-DF2 against r²SCAN+rVV10": {"on_each_member's_sign": {"agree": 21, "disagree": 0}, "on_each_pair's_order": {"agree": 194, "disagree": 7, "too_close_to_tell": 9}, "mean_difference": 0.207, "mean_absolute_difference_as_percent_of_the_mean_size": 12.9, "mean_absolute_difference_in_changes_between_members_as_percent_of_their_mean_size": 11.5}, "ωB97M-V against r²SCAN+rVV10": {"on_each_member's_sign": {"agree": 21, "disagree": 0}, "on_each_pair's_order": {"agree": 194, "disagree": 1, "too_close_to_tell": 15}, "mean_difference": 0.00381, "mean_absolute_difference_as_percent_of_the_mean_size": 2.8, "mean_absolute_difference_in_changes_between_members_as_percent_of_their_mean_size": 6.1}, "RPBE against r²SCAN+rVV10": {"on_each_member's_sign": {"agree": 15, "disagree": 6}, "on_each_pair's_order": {"agree": 176, "disagree": 18, "too_close_to_tell": 16}, "mean_difference": 0.894, "mean_absolute_difference_as_percent_of_the_mean_size": 55.6, "mean_absolute_difference_in_changes_between_members_as_percent_of_their_mean_size": 48.8}}}, {"quantity": "the reaction energy, in eV", "methods_and_checks": ["Plane-wave PAW DFT on slabs in the DFT code, with no zero-point terms. A learned potential proposed the structures, r²SCAN+rVV10 converged them, and any other method is a single point on those. This sort of step hasn't been checked against measurements. Where 17 of our saddles' energies from the gas were set against experiments, mostly for small molecules on silicon and metals, r²SCAN+rVV10 was off by 0.38 eV on average (70% of their mean size), and too low in 16. On the same structures the error was 0.30 eV (55%) in rev-vdW-DF2, 0.28 eV (51%) in RPBE. RPBE has no dispersion term, so can put a state that dispersion binds, as it does a large adsorbed molecule, far too high. The methods' agreement is therefore also counted without it."], "members": [{"member": "Al(CH₃)₃(g) + NH₂* → NH(Al(CH₃)₂)* + CH₄(g)", "note": "Its own record lists a doubt. In its lowest product a fragment is also bonded to a further atom of the surface, and other members may have missed such a form.", "r²SCAN+rVV10": -2.41, "HSE06-D3(BJ)": -2.54, "rev-vdW-DF2": -2.2, "RPBE": -1.53, "ωB97M-V": -2.43}, {"member": "AlCl₃(g) + NH₂* → NH(AlCl₂)* + HCl(g)", "note": "Its own record lists a doubt.", "r²SCAN+rVV10": -1.27, "HSE06-D3(BJ)": -1.54, "rev-vdW-DF2": -1.11, "RPBE": -0.48, "ωB97M-V": -1.39}, {"member": "B(C₂H₅)₃(g) + NH₂* → NH(B(C₂H₅)₂)* + C₂H₆(g)", "note": "Its own record lists a doubt. Its barrier is out of a deeper well, in which a ligand has passed to the surface.", "r²SCAN+rVV10": -1.68, "HSE06-D3(BJ)": -1.83, "rev-vdW-DF2": -1.5, "RPBE": -0.98, "ωB97M-V": -1.76}, {"member": "Ga(CH₃)₃(g) + NH₂* → NH(Ga(CH₃)₂)* + CH₄(g)", "note": "Its own record lists a doubt. Its barrier is out of a deeper well, in which a ligand has passed to the surface. In its lowest product a fragment is also bonded to a further atom of the surface, and other members may have missed such a form.", "r²SCAN+rVV10": -1.68, "HSE06-D3(BJ)": -1.77, "rev-vdW-DF2": -1.48, "RPBE": -0.79, "ωB97M-V": -1.66}, {"member": "GaCl₃(g) + NH₂* → NH(GaCl₂)* + HCl(g)", "note": "Its own record lists a doubt. Its barrier is out of a deeper well, in which a ligand has passed to the surface.", "r²SCAN+rVV10": -0.94, "HSE06-D3(BJ)": -1.15, "rev-vdW-DF2": -0.76, "RPBE": -0.08, "ωB97M-V": -1.03}, {"member": "GeH₄(g) + NH₂* → NH(GeH₃)* + H₂(g)", "note": "Its own record lists a doubt. Its barrier is out of a deeper well, in which a ligand has passed to the surface.", "r²SCAN+rVV10": -0.18, "HSE06-D3(BJ)": -0.24, "rev-vdW-DF2": -0.08, "RPBE": 0.31, "ωB97M-V": -0.12}, {"member": "H₂(g) + CH₃* → H* + CH₄(g)", "r²SCAN+rVV10": -0.28, "HSE06-D3(BJ)": -0.28, "rev-vdW-DF2": -0.25, "RPBE": -0.47, "ωB97M-V": -0.28}, {"member": "H₂(g) + Cl* → H* + HCl(g)", "r²SCAN+rVV10": 1.24, "HSE06-D3(BJ)": 1.23, "rev-vdW-DF2": 1.14, "RPBE": 0.94, "ωB97M-V": 1.2}, {"member": "H₂(g) + C₂H₅* → H* + C₂H₆(g)", "r²SCAN+rVV10": -0.19, "HSE06-D3(BJ)": -0.18, "rev-vdW-DF2": -0.19, "RPBE": -0.62, "ωB97M-V": -0.18}, {"member": "H₂O(g) + CH₃* → OH* + CH₄(g)", "r²SCAN+rVV10": -0.85, "HSE06-D3(BJ)": -0.74, "rev-vdW-DF2": -0.77, "RPBE": -0.81, "ωB97M-V": -0.78}, {"member": "H₂O(g) + Cl* → OH* + HCl(g)", "r²SCAN+rVV10": 0.66, "HSE06-D3(BJ)": 0.77, "rev-vdW-DF2": 0.63, "RPBE": 0.6, "ωB97M-V": 0.7}, {"member": "H₂O(g) + C₂H₅* → OH* + C₂H₆(g)", "r²SCAN+rVV10": -0.76, "HSE06-D3(BJ)": -0.64, "rev-vdW-DF2": -0.7, "RPBE": -0.96, "ωB97M-V": -0.68}, {"member": "H₂O(g) + H* → OH* + H₂(g)", "r²SCAN+rVV10": -0.57, "HSE06-D3(BJ)": -0.46, "rev-vdW-DF2": -0.52, "RPBE": -0.34, "ωB97M-V": -0.5}, {"member": "In(CH₃)₃(g) + NH₂* → NH(In(CH₃)₂)* + CH₄(g)", "note": "Its own record lists a doubt. In its lowest product a fragment is also bonded to a further atom of the surface, and other members may have missed such a form.", "r²SCAN+rVV10": -1.81, "HSE06-D3(BJ)": -1.87, "rev-vdW-DF2": -1.6, "RPBE": -0.88, "ωB97M-V": -1.81}, {"member": "Mg(C₅H₅)₂(g) + NH₂* → NH(MgC₅H₅)* + C₅H₆(g)", "note": "Its own record says why its value may be off, so it's left out here."}, {"member": "NH₃(g) + CH₃* → NH₂* + CH₄(g)", "note": "Its own record lists a doubt.", "r²SCAN+rVV10": -0.53, "HSE06-D3(BJ)": -0.42, "rev-vdW-DF2": -0.53, "RPBE": -0.47, "ωB97M-V": -0.46}, {"member": "NH₃(g) + Cl* → NH₂* + HCl(g)", "note": "Its own record lists a doubt. Its largest rise ends at a product far above its lowest.", "r²SCAN+rVV10": 0.98, "HSE06-D3(BJ)": 1.09, "rev-vdW-DF2": 0.86, "RPBE": 0.94, "ωB97M-V": 1.02}, {"member": "NH₃(g) + C₂H₅* → NH₂* + C₂H₆(g)", "note": "Its own record lists a doubt.", "r²SCAN+rVV10": -0.45, "HSE06-D3(BJ)": -0.32, "rev-vdW-DF2": -0.46, "RPBE": -0.62, "ωB97M-V": -0.35}, {"member": "NH₃(g) + H* → NH₂* + H₂(g)", "r²SCAN+rVV10": -0.26, "HSE06-D3(BJ)": -0.14, "rev-vdW-DF2": -0.27, "RPBE": 0.0, "ωB97M-V": -0.18}, {"member": "N₂H₄(g) + CH₃* → N₂H₃* + CH₄(g)", "r²SCAN+rVV10": -1.49, "HSE06-D3(BJ)": -1.38, "rev-vdW-DF2": -1.38, "RPBE": -1.06, "ωB97M-V": -1.43}, {"member": "N₂H₄(g) + Cl* → N₂H₃* + HCl(g)", "note": "Its own record lists a doubt.", "r²SCAN+rVV10": 0.02, "HSE06-D3(BJ)": 0.13, "rev-vdW-DF2": 0.01, "RPBE": 0.35, "ωB97M-V": 0.04}, {"member": "N₂H₄(g) + C₂H₅* → N₂H₃* + C₂H₆(g)", "r²SCAN+rVV10": -1.41, "HSE06-D3(BJ)": -1.29, "rev-vdW-DF2": -1.31, "RPBE": -1.21, "ωB97M-V": -1.33}, {"member": "N₂H₄(g) + H* → N₂H₃* + H₂(g)", "r²SCAN+rVV10": -1.22, "HSE06-D3(BJ)": -1.11, "rev-vdW-DF2": -1.13, "RPBE": -0.59, "ωB97M-V": -1.16}, {"member": "SiH₂Cl₂(g) + NH₂* → NH(SiH₂Cl)* + HCl(g)", "note": "Its own record lists a doubt. Its barrier is out of a deeper well, in which a ligand has passed to the surface.", "r²SCAN+rVV10": -0.35, "HSE06-D3(BJ)": -0.52, "rev-vdW-DF2": -0.22, "RPBE": 0.27, "ωB97M-V": -0.46}, {"member": "SiH₄(g) + NH₂* → NH(SiH₃)* + H₂(g)", "note": "Its own record lists a doubt. Its barrier is out of a deeper well, in which a ligand has passed to the surface.", "r²SCAN+rVV10": -0.75, "HSE06-D3(BJ)": -0.8, "rev-vdW-DF2": -0.61, "RPBE": -0.2, "ωB97M-V": -0.73}, {"member": "Zn(C₂H₅)₂(g) + NH₂* → NH(ZnC₂H₅)* + C₂H₆(g)", "note": "Its own record lists a doubt. Its barrier is out of a deeper well, in which a ligand has passed to the surface.", "r²SCAN+rVV10": -1.62, "HSE06-D3(BJ)": -1.71, "rev-vdW-DF2": -1.29, "RPBE": -0.69, "ωB97M-V": -1.64}], "agreement": {"margin": 0.03, "all methods but RPBE": {"on_each_member's_sign": {"agree": 24, "disagree": 0, "too_close_to_tell": 1}, "on_each_pair's_order": {"agree": 278, "disagree": 13, "too_close_to_tell": 9}}, "all methods": {"on_each_member's_sign": {"agree": 21, "disagree": 2, "too_close_to_tell": 2}, "on_each_pair's_order": {"agree": 232, "disagree": 56, "too_close_to_tell": 12}}, "HSE06-D3(BJ) against r²SCAN+rVV10": {"on_each_member's_sign": {"agree": 24, "disagree": 0, "too_close_to_tell": 1}, "on_each_pair's_order": {"agree": 287, "disagree": 9, "too_close_to_tell": 4}, "mean_difference": 0.0036, "mean_absolute_difference_as_percent_of_the_mean_size": 11.3, "mean_absolute_difference_in_changes_between_members_as_percent_of_their_mean_size": 13.6}, "rev-vdW-DF2 against r²SCAN+rVV10": {"on_each_member's_sign": {"agree": 24, "disagree": 0, "too_close_to_tell": 1}, "on_each_pair's_order": {"agree": 288, "disagree": 2, "too_close_to_tell": 10}, "mean_difference": 0.0832, "mean_absolute_difference_as_percent_of_the_mean_size": 11.2, "mean_absolute_difference_in_changes_between_members_as_percent_of_their_mean_size": 12.1}, "ωB97M-V against r²SCAN+rVV10": {"on_each_member's_sign": {"agree": 24, "disagree": 0, "too_close_to_tell": 1}, "on_each_pair's_order": {"agree": 291, "disagree": 2, "too_close_to_tell": 7}, "mean_difference": 0.016, "mean_absolute_difference_as_percent_of_the_mean_size": 5.8, "mean_absolute_difference_in_changes_between_members_as_percent_of_their_mean_size": 7.0}, "RPBE against r²SCAN+rVV10": {"on_each_member's_sign": {"agree": 21, "disagree": 2, "too_close_to_tell": 2}, "on_each_pair's_order": {"agree": 241, "disagree": 46, "too_close_to_tell": 13}, "mean_difference": 0.337, "mean_absolute_difference_as_percent_of_the_mean_size": 47.5, "mean_absolute_difference_in_changes_between_members_as_percent_of_their_mean_size": 50.1}}}]}